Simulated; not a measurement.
{"formula": "TaMo2O8", "space_group": "Cm", "property": "orbital make-up of the electronic states", "method": {"name": "r²SCAN+U (U = 2.7 eV on Mo), with Löwdin's projections of the states", "program": "our DFT code", "known_error": "In our tests on eleven compounds of Cr to Ni, VASP's U, which acts on other orbitals than our DFT code's, gave the d states 1 to 9 points more of the valence edge, in one made the lowest empty state another band's, and moved the d states' centre up by up to 0.4 eV and the anion's p down by up to 0.6 in the five where those were compared, while another choice of orbitals often changes a share by 10 to 60% of itself."}, "notes": ["Our DFT code projects the states on free atoms' orbitals, made orthogonal by Löwdin's method, and our own script averages over energy, so counts and shares are approximate.", "A shell's centre is the mean energy of the middle 80% of its filled states, over all its element's atoms, and its marks are the means around their 10% and 90% points. Its count includes its share of the bonds, so a formally empty shell has one too.", "What a shell has below the lowest energy that is counted, as in the 2s bands of N, O and F, is left out, so its count can be short.", "Energies are from the valence-band top, and states are counted down to −12 eV. A shell may have gaps between its marks, so its centre is a mean and needn't be a level. Weight in a distant band can pull a mark far out, and the centre too.", "The U lowers the filled states of the shell that it acts on and raises the empty ones, so these figures depend on its size.", "The shares of the highest filled and the lowest empty state are means over any states that are degenerate with them. Those within 0.3 eV can differ, since a flatter band nearby can outweigh that state.", "The rest of the states lies in shells that aren't named, such as most elements' outer s, or in no orbital, as between the atoms. Most metals' empty p shells aren't projected on, so their neighbours' counts and shares take in part of that weight.", "These states are calculated without spin–orbit coupling, which would split Ta 5d.", "The remaining notes are on the crystal's structure and ground state.", "The gap in r²SCAN+U may be too narrow, but a U on Mo or W can also open a gap in a crystal that is really a metal.", "r²SCAN+U can choose the wrong magnetic order, or give one to a crystal that really has none.", "A U can give moments to a compound with one d electron that really has none, as it does the metal SrVO₃, and VO₂, whose ions really pair."], "caution": "The crystal's structure or ground state is in some doubt; see the notes after the results.", "structure": {"cell": {"a": 9.422, "b": 5.897, "c": 6.394, "beta": 96.23}, "sites": [["Ta", "2a", 0, 0, 0], ["Mo", "2a", 0.3616, 0, 0.3067], ["Mo", "2a", 0.6281, 0, 0.7107], ["O", "2a", 0.175, 0, 0.2405], ["O", "2a", 0.4055, 0, 0.5824], ["O", "2a", 0.6747, 0, 0.4629], ["O", "2a", 0.8196, 0, 0.8571], ["O", "4b", 0.0837, 0.2287, 0.8494], ["O", "4b", 0.4308, 0.2475, 0.1986]], "relaxed_in": "r²SCAN+U (U = 2.7 eV on Mo)", "starting_structure": "a calculated one from the Alexandria database"}, "values": {"filled_shells": {"Ta 5d": {"electrons_per_atom": 2.3, "centre_eV": -5.2, "lower_mark_eV": -6.9, "upper_mark_eV": -2.8}, "Mo 4d": {"electrons_per_atom": 3.4, "centre_eV": -5.39, "lower_mark_eV": -6.9, "upper_mark_eV": -2.3}, "O 2p": {"electrons_per_atom": 4.8, "centre_eV": -4.0, "lower_mark_eV": -6.4, "upper_mark_eV": -2.2}}, "shares_within_0.3_eV_of_the_valence_band_top_percent": {"Mo 4d": 49, "O 2p": 41, "Ta 5d": 8, "the rest": 2}, "shares_within_0.3_eV_of_the_conduction_band_bottom_percent": {"Mo 4d": 51, "O 2p": 24, "Ta 5d": 19, "the rest": 5}, "shares_of_the_highest_filled_state_percent": {"Mo 4d": 47, "O 2p": 45, "Ta 5d": 6, "the rest": 2}, "shares_of_the_lowest_empty_state_percent": {"Mo 4d": 53, "Ta 5d": 21, "O 2p": 20, "the rest": 6}}, "ground_state": {"method": "r²SCAN+U", "program": "our DFT code", "energy_above_hull_meV_per_atom": 44, "magnetic_order": "antiferromagnetic"}, "notes_on_the_results": {"notes": ["The remaining notes are on the crystal's structure and ground state.", "The electrons with a U may settle in several states, and this is the lowest that a search found in this cell."]}, "run_times": {"this_property": ["Our DFT code, r²SCAN+U single point with density of states (22 atoms, 60 k-points, 540-point k-mesh for the density of states, spin-polarised): 2.6 min on 16 vCPUs (AMD EPYC)."]}}